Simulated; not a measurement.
{"formula": "NaAg2MnBr6", "space_group": "R3", "property": "magnetic ground state among collinear orders", "method": {"name": "r²SCAN+U+rVV10 (U = 1.7 eV on Mn)", "program": "dft", "known_error": "On oxides and halides with a U in our tests, it told rightly whether a magnet has a net moment or is an antiferromagnet in 158 of 184, missed measured ordered moments by 0.3 μB on average, and gave an order to 10 of 11 that really have none. Its competing phases and elements may have used any of our builds. Put on one zero, their energies agreed within 0.13 meV per atom in nine of ten, but about one magnetic run in fifty ended in another state."}, "notes": ["The moments are spins alone, and a site's is that within a sphere whose radius is about 0.4 of its atom's shortest bond.", "A label such as Ag2 counts that element's sites, in the structure's order.", "The polarisation is averaged over about 0.1 eV.", "Moments that are too large can reverse the polarisation's sign, as they do in iron."], "caution": "Some of these results are doubtful; see the notes after them.", "values": {"magnetic_order": "ferromagnetic", "kind_of_order_is_decided_in_this_method": false, "net_moment_μB_per_formula_unit": 4.61, "magnetisation_T": 0.2, "site_moments_μB": {"Ag2": -0.06, "Ag1": -0.07, "Mn": 4.55}, "spin_polarisation_at_fermi_level_percent": 10, "list_of_orders": [{"order": "parallel spins", "energy_meV_per_magnetic_atom": 0}, {"order": "spins opposed in none of the Mn–Mn pairs at 6.92 Å and all at 7.54 Å", "energy_meV_per_magnetic_atom": 4.9}, {"order": "spins opposed in 2/3 of the Mn–Mn pairs at 6.92 Å and 2/3 at 7.54 Å", "energy_meV_per_magnetic_atom": 6.9}, {"order": "spins opposed in 2/3 of the Mn–Mn pairs at 6.92 Å and 1/3 at 7.54 Å", "energy_meV_per_magnetic_atom": 7.3}]}, "structure": {"cell": {"a": 6.917, "c": 19.168}, "sites": [["Na", "3a", 0, 0, 0], ["Ag", "3a", 0, 0, 0.1846], ["Ag", "3a", 0, 0, 0.6927], ["Mn", "3a", 0, 0, 0.508], ["Br", "9b", 0.0013, 0.3405, 0.7683], ["Br", "9b", 0.0408, 0.6919, 0.2635]], "relaxed_in": "r²SCAN+U+rVV10 (U = 1.7 eV on Mn)", "starting_structure": "a calculated one from the Alexandria database"}, "ground_state": {"method": "r²SCAN+U+rVV10", "program": "dft", "energy_above_hull_meV_per_atom": 31}, "notes_on_the_results": {"notes": ["By their coarse meshes of k-points, the list's energies can be several meV off.", "The crystal's relaxation began in space group P1 with 10 atoms in the primitive cell, and ended within 0.03 Å of the higher symmetry of space group R3.", "The magnetic order is undecided, since the lowest states are too close to rank with confidence. One of them has opposed spins and no net moment, and the values are for another.", "This is the lowest state found from 14 collinear starts. The list's distances and energies, per Mn, are from rougher runs with fewer k-points, on the structure relaxed from parallel spins. With the two compared states relaxed and with the full k-points, the best other state lies 2.3 meV per Mn higher.", "The electrons with a U may settle in several states, and this is the lowest that a search found in this cell.", "It isn't a half-metal: the minority spin has a gap of 2.94 eV, but the Fermi level lies 0.13 eV below it.", "The crystal comes out as a metal with its U, which suits insulators: a U favours moments, and an order of charges or orbitals that would open a gap can be missed."]}}